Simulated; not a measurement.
{"formula": "Ag2PO3F", "space_group": "C2/c", "property": "Seebeck coefficient against doping and temperature", "of": {"carriers": "electrons"}, "method": {"name": "Boltzmann equation at a constant relaxation time, on HSE06's bands with spin–orbit coupling, as our own script fitted them to its levels and r²SCAN's", "program": "The DFT code and BoltzTraP2 26.3.1", "known_error": "In our only tests with gaps over 1 eV in r²SCAN, on three oxides and TiCoSb, whose gaps reach 2.2 eV, it fell short of all 14 measured coefficients, typically by a third. Our checks add no k-points between the lines that a note describes, so a value can occasionally be off by several times what they show, above all where many bands cross near an edge, as in a supercell."}, "notes": ["Each mass is that of one parabolic band with as many electrons and the same conductivity or Seebeck coefficient.", "The values without an axis are for grains of all orientations side by side. In so low a symmetry the axes are the conductivity's principal ones, which are found anew at each doping and temperature.", "While one sign of carrier conducts, the coefficient depends on how the relaxation time changes with energy, and not on its length. The second set of values has scattering in proportion to the density of states, which in doped crystals missed measurements by more, nearly always falling short, and sometimes had the wrong sign.", "The highest power factor is sought among the dopings of 10¹⁷ to 10²¹ per cm³ that give the coefficient the carriers' own sign, and leave the Fermi level within 0.5 eV of the gap.", "Doping only moves the Fermi level in the static crystal's bands, which is crude at 10²¹ per cm³. Phonon drag and polarons are left out, and whether the crystal can be so doped or so heated isn't calculated.", "The remaining notes are on the crystal's structure and ground state.", "r²SCAN puts Cu's and Ag's filled d levels too high, so such a compound's gap is typically 0.8 to 1.5 eV too narrow, and can close."], "caution": "Some of these results are doubtful; see the notes after them.", "structure": {"cell": {"a": 9.35, "b": 5.446, "c": 14.825, "beta": 84.83}, "sites": [["Ag", "4a", 0, 0, 0], ["Ag", "4e", 0, 0.0336, 0.25], ["Ag", "8f", 0.1255, 0.4466, 0.6768], ["P", "8f", 0.1947, 0.4506, 0.883], ["O", "8f", 0.0802, 0.2547, 0.8751], ["O", "8f", 0.1539, 0.1491, 0.1146], ["O", "8f", 0.1839, 0.3364, 0.3176], ["F", "8f", 0.1571, 0.4339, 0.4805]], "relaxed_in": "r²SCAN", "starting_structure": "a measured one from the Crystallography Open Database"}, "values": {"net_doping_per_cm3": [1e+18, 1e+19, 1e+20, 1e+21], "seebeck_coefficient_microvolt_per_K": {"300 K": [-401, -210, -67, null], "600 K": [-491, -295, -121, null], "900 K": [-543, -346, -162, null]}, "seebeck_coefficient_with_scattering_by_density_of_states_microvolt_per_K": {"300 K": [-357, -170, -43, null], "600 K": [-444, -250, -85, null], "900 K": [-494, -298, -119, null]}, "seebeck_coefficient_by_axis_microvolt_per_K": {"best conducting": {"300 K": [-401, -210, -67, null], "600 K": [-491, -296, -123, null], "900 K": [-545, -348, -165, null]}, "second": {"300 K": [-401, -210, -67, null], "600 K": [-489, -294, -122, null], "900 K": [-545, -348, -164, null]}, "third": {"300 K": [-401, -210, -67, null], "600 K": [-491, -296, -118, null], "900 K": [-539, -342, -156, null]}}, "conductivity_over_relaxation_time_1e18_per_ohm_m_s": {"300 K": [0.057, 0.57, 5.5, null], "600 K": [0.056, 0.55, 5.3, null], "900 K": [0.054, 0.54, 5.2, null]}, "conductivity_over_relaxation_time_by_axis_1e18_per_ohm_m_s": {"best conducting": {"300 K": [0.064, 0.64, 6.2, null], "600 K": [0.063, 0.63, 6.1, null], "900 K": [0.061, 0.61, 6.0, null]}, "second": {"300 K": [0.054, 0.53, 5.1, null], "600 K": [0.052, 0.52, 5.0, null], "900 K": [0.05, 0.5, 4.9, null]}, "third": {"300 K": [0.053, 0.53, 5.1, null], "600 K": [0.052, 0.52, 5.0, null], "900 K": [0.05, 0.49, 4.7, null]}}, "fermi_level_above_the_conduction_band_bottom_eV": {"300 K": [-0.06, 0.01, 0.15, null], "600 K": [-0.17, -0.04, 0.14, null], "900 K": [-0.3, -0.11, 0.11, null]}, "conductivity_mass_in_electron_masses": {"300 K": [0.49, 0.5, 0.52, null], "600 K": [0.51, 0.51, 0.53, null], "900 K": [0.52, 0.53, 0.54, null]}, "seebeck_mass_in_electron_masses": {"300 K": [0.49, 0.49, 0.49, null], "600 K": [0.49, 0.49, 0.49, null], "900 K": [0.49, 0.49, 0.49, null]}, "highest_power_factor_over_relaxation_time_1e10_W_per_m_K2_s": {"300 K": 2.9, "600 K": 7.9, "900 K": 14}, "doping_at_that_power_factor_per_cm3": {"300 K": 3e+19, "600 K": 8e+19, "900 K": 1e+20}, "seebeck_coefficient_at_that_power_factor_microvolt_per_K": {"300 K": -135, "600 K": -138, "900 K": -141}, "gap_of_these_bands_eV": 2.65}, "ground_state": {"method": "r²SCAN", "program": "dft", "energy_above_hull_meV_per_atom": 4, "magnetic_order": "none"}, "notes_on_the_results": {"notes": ["The bands are r²SCAN's, corrected by a fit to HSE06's own levels at 34 k-points. Near the edges the fit misses a point that is left out of it by about 3 meV, on average.", "The bands have a gap of 2.65 eV, against a gap of 1.36 eV in r²SCAN with spin–orbit coupling.", "The sums count the calculated bands' states within 1.2 eV of the band edges, with BoltzTraP2's limit on the Fermi function's argument (fd._FD_XMAX) set to 60. For the second set, our script finds the mean squared velocity at each energy in bins of 0.005 meV, on up to eight randomly shifted k-meshes.", "BoltzTraP2 interpolated the bands from 817 k-points that symmetry leaves distinct, and misses further points near the edges by about 1 meV. The crystal's lattice planes lie up to 14.8 Å apart, so each k-point near a band edge was put on a line of 16 across the zone, at right angles to those planes. As a check, the sums were repeated with lines of half as many, and with a Fourier series that is smoother from one line to the next, each time with other random shifts. That changes the given tables of Seebeck coefficients and conductivities by 2% or less, with a coefficient's size taken as at least 86 μV/K and at most 500.", "A null Seebeck coefficient at one doping is where the Fermi level would lie over 0.5 eV beyond the gap, which wasn't calculated."]}, "run_times": {"this_property": ["r²SCAN+SOC single point with band energies, 7 runs (28 atoms, 24 k-points): from 21 s (bands at 4 k-points) to 58 s (bands at 52 k-points) on 16 vCPUs, summing to 4.3 min.", "Gaussian-process model of a hybrid's correction to the bands, 3 runs: 1 to 2 s each on 4 vCPUs (Intel Xeon), summing to 4 s.", "HSE06+SOC single point with band energies, 5 runs (28 atoms, 9 k-points, bands at 6 k-points, light settings): 50 to 94 s each on 32 vCPUs, summing to 6.2 min.", "r²SCAN+SOC single point with band energies, 11 runs (28 atoms, 24 k-points): from 48 s (bands at 58 k-points) to 3.4 min (bands at 57 k-points) on 16 vCPUs (Intel Xeon), summing to 19 min.", "BoltzTraP2, band interpolation and Boltzmann transport, 3 runs (28 atoms, 15 bands): from 12 s (413 irreducible k-points) to 34 s (817 irreducible k-points) on 4 vCPUs (AMD EPYC), summing to 77 s.", "Together these used 9.5 vCPU-hours."]}}